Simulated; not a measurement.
{"formula": "Ca5Ag2In", "space_group": "I4/mcm", "property": "Bader charges", "method": {"name": "r²SCAN, with Bader's analysis of the density", "program": "our DFT code", "known_error": "In our tests on over 100 crystals, our DFT code's and VASP's mean charges of an element differed by 0.01 e in the median, and by about 0.3 e at most, in perchlorates, where our DFT code's match a calculation with all the electrons."}, "notes": ["A Bader charge is not an oxidation state: in a salt it's usually smaller, and in an alloy it also counts how the atoms share the space.", "Our own script averages the atoms' charges, and gives any maximum of the density on a bond between two like atoms of a non-metal or metalloid to those atoms.", "Electrons between the atoms, as in an electride, count as an atom's unless the density has a maximum there."], "structure": {"cell": {"a": 8.099, "c": 14.828}, "sites": [["Ca", "4c", 0, 0, 0], ["Ca", "16l", 0.1706, 0.6706, 0.1433], ["Ag", "8h", 0.3772, 0.8772, 0], ["In", "4a", 0, 0, 0.25]], "relaxed_in": "r²SCAN", "starting_structure": "a calculated one from the Alexandria database"}, "values": {"mean_charges_e": {"Ca": 1.28, "Ag": -1.76, "In": -2.88}, "mean_basin_volumes_Å3": {"Ca": 17.8, "Ag": 42.4, "In": 69.3}}, "ground_state": {"method": "r²SCAN", "program": "our DFT code", "energy_above_hull_meV_per_atom": 0, "magnetic_order": "none"}, "run_times": {"this_property": ["Our DFT code, r²SCAN single point with Bader charges (16 atoms, 200 k-points): 13 s on 16 vCPUs (AMD EPYC)."]}}